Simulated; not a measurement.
{"material": "amorphous Mg₂Pr₂O₅ on GaN", "family": "amorphous insulators on GaN and silicon carbide", "design": {"channel": "GaN", "host": "Pr", "guest": "Mg", "share": 0.5, "nitrogen": 0}, "what": "one periodic stack of amorphous Mg₂Pr₂O₅ and GaN(0001), with two interfaces", "formula": "Ga120Mg24Pr24H18N120O69", "method": "Quenched from the melt with the learned potential PET-MAD, and partly relaxed in r²SCAN (our DFT code) with the channel's inner planes held. The barriers use this stack's line-up, HSE06 edges for the channel, and dielectric-dependent PBE0 edges for the vibrating glass. The channel is two mirrored halves, whose backs are capped with hydrogen and face each other across a gap.", "check_against_measurements": {"summary": "Barriers for holes were compared with 18 photoemission values from three groups, mostly of simple oxides on GaN. A change of insulator within one group's values was 0.63 eV off, against 1.03 eV for predicting no change, but among the metal oxides alone it was hardly better than predicting no change. Barriers for electrons failed the same check (1.6 eV off, no better than no change), and oxynitrides, the interface's own dipole and the other properties are unchecked.", "properties": {"barrier for holes": {"bar": "missed, with an error in a change of 0.63 eV, where 0.5 was allowed and predicting no change gives 1.03", "least_change_taken_as_resolved": "0.65 eV"}}, "failed": {"barrier for electrons": "an error in a change of 1.63 eV, against a bar of 0.50 and 1.60 for predicting no change"}}, "known_limit": "Against 12 measured cases on GaN and SiC, ten of this method's conduction edges were within about 0.8 eV, as often high as low. MgO's was about 3 eV too low, and that of an oxide of Al and Ti 1.5 eV too high. So a change in the barrier for electrons between insulators was no better than predicting none. Where our DFT code holds a lanthanide's 4f shell in the core, it uses pslibrary's PAW files with an added f projector. That projector was set by agreement with VASP, so a repeat in VASP isn't wholly independent.", "caveats": ["The learned potential treated Pr as La. DFT has Pr with its 4f shell in the core, so the edges leave out any 4f levels.", "By our own rule, a cell is partly crystallised if its cations' strongest Bragg peak is over half a perfect crystal's. Glassy ones have 0.15 to 0.4 of it, and some lie between.", "The hybrid's gaps of these glasses can miss those of real films by about 2 eV either way. Silica's is 9.9 eV against a measured 8.9 (Afanas'ev and Stesmans, 2000), and MgO's barriers on GaN are 2.3 eV for holes and 0.1 for electrons, against a measured 1.2 and 2.8 (Supardan and colleagues, 2019)."], "against_photoemission": "This very pair wasn't compared. In the check's MgO on GaN, the insulator's conduction edge over the channel's valence edge is 2.91 eV below one group's measured value, and the barrier for holes is 1.12 eV above one group's measured value. This design may miss by another amount.", "quench_ps": 13.8, "partly_crystallised": false, "strongest_bragg_peak_of_the_cations": 0.184, "barriers_ev": {"electrons": 0.888, "holes": 1.118}, "r2scan_gap_at_one_k_point_ev": 2.358, "largest_force_left_ev_angstrom": 0.078, "structure_from_learned_potential": {"lattice_angstrom": [[9.567, 5.524, 0.0], [-9.567, 5.524, 0.0], [0.0, 0.0, 46.782]], "sites_fractional": [["Ga", 0.9943, 0.4991, 0.5979], ["Ga", 0.1697, 0.8382, 0.5992], ["Ga", 0.9961, 0.9999, 0.5985], ["Ga", 0.172, 0.3357, 0.6028], ["Ga", 0.3302, 0.6678, 0.5985], ["Ga", 0.3279, 0.1644, 0.5991], ["Ga", 0.5016, 0.5049, 0.5985], ["Ga", 0.6634, 0.832, 0.6013], ["Ga", 0.5026, 0.0022, 0.6007], ["Ga", 0.6604, 0.3365, 0.5971], ["Ga", 0.8327, 0.6662, 0.5988], ["Ga", 0.8341, 0.1739, 0.5974], ["N", 0.1622, 0.6681, 0.5859], ["N", 0.3358, 0.0011, 0.586], ["N", 0.1628, 0.1679, 0.586], ["N", 0.3322, 0.5014, 0.5861], ["N", 0.5001, 0.8351, 0.5862], ["N", 0.4926, 0.3333, 0.585], ["N", 0.669, 0.6706, 0.5857], ["N", 0.8289, 0.0019, 0.5863], ["N", 0.6649, 0.1695, 0.5856], ["N", 0.8294, 0.4995, 0.5844], ["N", 0.0011, 0.8343, 0.5859], ["N", 0.0054, 0.3371, 0.5862], ["Ga", 0.1663, 0.6671, 0.544], ["Ga", 0.3341, 0.0002, 0.5442], ["Ga", 0.1663, 0.1676, 0.5444], ["Ga", 0.3326, 0.4994, 0.5444], ["Ga", 0.5007, 0.8339, 0.5445], ["Ga", 0.4986, 0.3333, 0.5437], ["Ga", 0.667, 0.6675, 0.5442], ["Ga", 0.8322, 0.9995, 0.5444], ["Ga", 0.6659, 0.1664, 0.5439], ["Ga", 0.8329, 0.5001, 0.5433], ["Ga", 0.0003, 0.8333, 0.5441], ["Ga", 0.0019, 0.3339, 0.5443], ["N", 0.0, 0.5, 0.5306], ["N", 0.1667, 0.8333, 0.5306], ["N", 0.0, 0.0, 0.5306], ["N", 0.1667, 0.3333, 0.5306], ["N", 0.3333, 0.6667, 0.5306], ["N", 0.3333, 0.1667, 0.5306], ["N", 0.5, 0.5, 0.5306], ["N", 0.6667, 0.8333, 0.5306], ["N", 0.5, 0.0, 0.5306], ["N", 0.6667, 0.3333, 0.5306], ["N", 0.8333, 0.6667, 0.5306], ["N", 0.8333, 0.1667, 0.5306], ["Ga", 0.0, 0.5, 0.4887], ["Ga", 0.1667, 0.8333, 0.4887], ["Ga", 0.0, 0.0, 0.4887], ["Ga", 0.1667, 0.3333, 0.4887], ["Ga", 0.3333, 0.6667, 0.4887], ["Ga", 0.3333, 0.1667, 0.4887], ["Ga", 0.5, 0.5, 0.4887], ["Ga", 0.6667, 0.8333, 0.4887], ["Ga", 0.5, 0.0, 0.4887], ["Ga", 0.6667, 0.3333, 0.4887], ["Ga", 0.8333, 0.6667, 0.4887], ["Ga", 0.8333, 0.1667, 0.4887], ["N", 0.1667, 0.6667, 0.475], ["N", 0.3333, 1.0, 0.475], ["N", 0.1667, 0.1667, 0.475], ["N", 0.3333, 0.5, 0.475], ["N", 0.5, 0.8333, 0.475], ["N", 0.5, 0.3333, 0.475], ["N", 0.6667, 0.6667, 0.475], ["N", 0.8333, 1.0, 0.475], ["N", 0.6667, 0.1667, 0.475], ["N", 0.8333, 0.5, 0.475], ["N", 0.0, 0.8333, 0.475], ["N", 1.0, 0.3333, 0.475], ["Ga", 0.1667, 0.6667, 0.4332], ["Ga", 0.3333, 1.0, 0.4332], ["Ga", 0.1667, 0.1667, 0.4332], ["Ga", 0.3333, 0.5, 0.4332], ["Ga", 0.5, 0.8333, 0.4332], ["Ga", 0.5, 0.3333, 0.4332], ["Ga", 0.6667, 0.6667, 0.4332], ["Ga", 0.8333, 1.0, 0.4332], ["Ga", 0.6667, 0.1667, 0.4332], ["Ga", 0.8333, 0.5, 0.4332], ["Ga", 0.0, 0.8333, 0.4332], ["Ga", 1.0, 0.3333, 0.4332], ["N", 0.0, 0.5, 0.4195], ["N", 0.1667, 0.8333, 0.4195], ["N", 0.0, 0.0, 0.4195], ["N", 0.1667, 0.3333, 0.4195], ["N", 0.3333, 0.6667, 0.4195], ["N", 0.3333, 0.1667, 0.4195], ["N", 0.5, 0.5, 0.4195], ["N", 0.6667, 0.8333, 0.4195], ["N", 0.5, 0.0, 0.4195], ["N", 0.6667, 0.3333, 0.4195], ["N", 0.8333, 0.6667, 0.4195], ["N", 0.8333, 0.1667, 0.4195], ["Ga", 0.0, 0.5, 0.3777], ["Ga", 0.1667, 0.8333, 0.3777], ["Ga", 0.0, 0.0, 0.3777], ["Ga", 0.1667, 0.3333, 0.3777], ["Ga", 0.3333, 0.6667, 0.3777], ["Ga", 0.3333, 0.1667, 0.3777], ["Ga", 0.5, 0.5, 0.3777], ["Ga", 0.6667, 0.8333, 0.3777], ["Ga", 0.5, 0.0, 0.3777], ["Ga", 0.6667, 0.3333, 0.3777], ["Ga", 0.8333, 0.6667, 0.3777], ["Ga", 0.8333, 0.1667, 0.3777], ["N", 0.1667, 0.6667, 0.364], ["N", 0.3333, 1.0, 0.364], ["N", 0.1667, 0.1667, 0.364], ["N", 0.3333, 0.5, 0.364], ["N", 0.5, 0.8333, 0.364], ["N", 0.5, 0.3333, 0.364], ["N", 0.6667, 0.6667, 0.364], ["N", 0.8333, 1.0, 0.364], ["N", 0.6667, 0.1667, 0.364], ["N", 0.8333, 0.5, 0.364], ["N", 0.0, 0.8333, 0.364], ["N", 1.0, 0.3333, 0.364], ["H", 0.3333, 1.0, 0.3422], ["H", 0.1667, 0.1667, 0.3422], ["H", 0.3333, 0.5, 0.3422], ["H", 0.5, 0.8333, 0.3422], ["H", 0.6667, 0.6667, 0.3422], ["H", 0.6667, 0.1667, 0.3422], ["H", 0.8333, 0.5, 0.3422], ["H", 0.0, 0.8333, 0.3422], ["H", 1.0, 0.3333, 0.3422], ["Ga", 0.0023, 0.4976, 0.0009], ["Ga", 0.1701, 0.8361, 0.0107], ["Ga", 0.0054, 0.0042, 0.9996], ["Ga", 0.168, 0.3294, 0.9975], ["Ga", 0.3384, 0.6672, 0.9994], ["Ga", 0.3351, 0.1658, 0.0033], ["Ga", 0.5088, 0.5001, 0.9971], ["Ga", 0.6723, 0.8304, 0.9984], ["Ga", 0.5011, 0.9966, 0.0002], ["Ga", 0.6739, 0.3341, 0.0007], ["Ga", 0.8405, 0.6658, 0.9992], ["Ga", 0.8341, 0.1613, 0.0017], ["N", 0.1695, 0.6665, 0.0142], ["N", 0.3391, 0.9993, 0.0163], ["N", 0.1688, 0.1681, 0.0144], ["N", 0.3371, 0.4973, 0.0116], ["N", 0.5049, 0.8314, 0.0133], ["N", 0.506, 0.3347, 0.0134], ["N", 0.6725, 0.6651, 0.0128], ["N", 0.8362, 0.9964, 0.0143], ["N", 0.6679, 0.1648, 0.0144], ["N", 0.8377, 0.5006, 0.0143], ["N", 0.0022, 0.8357, 0.0145], ["N", 0.0038, 0.3315, 0.0135], ["Ga", 0.1672, 0.6639, 0.0568], ["Ga", 0.3367, 0.0023, 0.0577], ["Ga", 0.166, 0.1673, 0.0557], ["Ga", 0.334, 0.4986, 0.0542], ["Ga", 0.5013, 0.8331, 0.0551], ["Ga", 0.5019, 0.3352, 0.0553], ["Ga", 0.6667, 0.6664, 0.0547], ["Ga", 0.833, 0.999, 0.0556], ["Ga", 0.667, 0.1667, 0.0557], ["Ga", 0.8336, 0.5002, 0.0557], ["Ga", 0.9971, 0.8337, 0.0567], ["Ga", 0.001, 0.3325, 0.0553], ["N", 0.0, 0.5, 0.0692], ["N", 0.1667, 0.8333, 0.0692], ["N", 0.0, 0.0, 0.0692], ["N", 0.1667, 0.3333, 0.0692], ["N", 0.3333, 0.6667, 0.0692], ["N", 0.3333, 0.1667, 0.0692], ["N", 0.5, 0.5, 0.0692], ["N", 0.6667, 0.8333, 0.0692], ["N", 0.5, 0.0, 0.0692], ["N", 0.6667, 0.3333, 0.0692], ["N", 0.8333, 0.6667, 0.0692], ["N", 0.8333, 0.1667, 0.0692], ["Ga", 0.0, 0.5, 0.111], ["Ga", 0.1667, 0.8333, 0.111], ["Ga", 0.0, 0.0, 0.111], ["Ga", 0.1667, 0.3333, 0.111], ["Ga", 0.3333, 0.6667, 0.111], ["Ga", 0.3333, 0.1667, 0.111], ["Ga", 0.5, 0.5, 0.111], ["Ga", 0.6667, 0.8333, 0.111], ["Ga", 0.5, 0.0, 0.111], ["Ga", 0.6667, 0.3333, 0.111], ["Ga", 0.8333, 0.6667, 0.111], ["Ga", 0.8333, 0.1667, 0.111], ["N", 0.1667, 0.6667, 0.1247], ["N", 0.3333, 1.0, 0.1247], ["N", 0.1667, 0.1667, 0.1247], ["N", 0.3333, 0.5, 0.1247], ["N", 0.5, 0.8333, 0.1247], ["N", 0.5, 0.3333, 0.1247], ["N", 0.6667, 0.6667, 0.1247], ["N", 0.8333, 1.0, 0.1247], ["N", 0.6667, 0.1667, 0.1247], ["N", 0.8333, 0.5, 0.1247], ["N", 0.0, 0.8333, 0.1247], ["N", 1.0, 0.3333, 0.1247], ["Ga", 0.1667, 0.6667, 0.1665], ["Ga", 0.3333, 1.0, 0.1665], ["Ga", 0.1667, 0.1667, 0.1665], ["Ga", 0.3333, 0.5, 0.1665], ["Ga", 0.5, 0.8333, 0.1665], ["Ga", 0.5, 0.3333, 0.1665], ["Ga", 0.6667, 0.6667, 0.1665], ["Ga", 0.8333, 1.0, 0.1665], ["Ga", 0.6667, 0.1667, 0.1665], ["Ga", 0.8333, 0.5, 0.1665], ["Ga", 0.0, 0.8333, 0.1665], ["Ga", 1.0, 0.3333, 0.1665], ["N", 0.0, 0.5, 0.1802], ["N", 0.1667, 0.8333, 0.1802], ["N", 0.0, 0.0, 0.1802], ["N", 0.1667, 0.3333, 0.1802], ["N", 0.3333, 0.6667, 0.1802], ["N", 0.3333, 0.1667, 0.1802], ["N", 0.5, 0.5, 0.1802], ["N", 0.6667, 0.8333, 0.1802], ["N", 0.5, 0.0, 0.1802], ["N", 0.6667, 0.3333, 0.1802], ["N", 0.8333, 0.6667, 0.1802], ["N", 0.8333, 0.1667, 0.1802], ["Ga", 0.0, 0.5, 0.2221], ["Ga", 0.1667, 0.8333, 0.2221], ["Ga", 0.0, 0.0, 0.2221], ["Ga", 0.1667, 0.3333, 0.2221], ["Ga", 0.3333, 0.6667, 0.2221], ["Ga", 0.3333, 0.1667, 0.2221], ["Ga", 0.5, 0.5, 0.2221], ["Ga", 0.6667, 0.8333, 0.2221], ["Ga", 0.5, 0.0, 0.2221], ["Ga", 0.6667, 0.3333, 0.2221], ["Ga", 0.8333, 0.6667, 0.2221], ["Ga", 0.8333, 0.1667, 0.2221], ["N", 0.1667, 0.6667, 0.2357], ["N", 0.3333, 1.0, 0.2357], ["N", 0.1667, 0.1667, 0.2357], ["N", 0.3333, 0.5, 0.2357], ["N", 0.5, 0.8333, 0.2357], ["N", 0.5, 0.3333, 0.2357], ["N", 0.6667, 0.6667, 0.2357], ["N", 0.8333, 1.0, 0.2357], ["N", 0.6667, 0.1667, 0.2357], ["N", 0.8333, 0.5, 0.2357], ["N", 0.0, 0.8333, 0.2357], ["N", 1.0, 0.3333, 0.2357], ["H", 0.3333, 1.0, 0.2576], ["H", 0.1667, 0.1667, 0.2576], ["H", 0.3333, 0.5, 0.2576], ["H", 0.5, 0.8333, 0.2576], ["H", 0.6667, 0.6667, 0.2576], ["H", 0.6667, 0.1667, 0.2576], ["H", 0.8333, 0.5, 0.2576], ["H", 0.0, 0.8333, 0.2576], ["H", 1.0, 0.3333, 0.2576], ["Pr", 0.1431, 0.711, 0.9405], ["Mg", 0.8551, 0.8389, 0.9442], ["Pr", 0.2109, 0.1167, 0.9275], ["O", 0.3251, 0.681, 0.6372], ["Pr", 0.0544, 0.8296, 0.871], ["O", 0.3308, 0.1318, 0.9658], ["Pr", 0.3547, 0.0198, 0.8225], ["Mg", 0.539, 0.3604, 0.784], ["O", 0.6783, 0.8363, 0.6408], ["O", 0.8348, 0.0041, 0.6908], ["O", 0.4833, 0.7899, 0.7502], ["O", 0.1807, 0.849, 0.6412], ["Mg", 0.2541, 0.0132, 0.7601], ["O", 0.332, 0.0166, 0.7222], ["Pr", 0.761, 0.898, 0.8825], ["O", 0.6109, 0.7113, 0.7005], ["O", 0.9678, 0.4623, 0.8341], ["Mg", 0.6525, 0.909, 0.779], ["Pr", 0.0814, 0.1772, 0.8608], ["O", 0.5112, 0.5091, 0.6377], ["O", 0.9342, 0.7056, 0.8184], ["O", 0.2661, 0.3289, 0.8932], ["Mg", 0.9222, 0.2734, 0.8169], ["Pr", 0.7685, 0.4893, 0.8403], ["O", 0.2866, 0.6191, 0.7972], ["O", 0.0441, 0.3782, 0.6938], ["Pr", 0.4109, 0.8781, 0.8864], ["Mg", 0.9588, 0.9903, 0.7269], ["O", 0.64, 0.3334, 0.6364], ["O", 0.6578, 0.3157, 0.8075], ["O", 0.7205, 0.3023, 0.6876], ["Mg", 0.7386, 0.1974, 0.8859], ["Pr", 0.4154, 0.5931, 0.6685], ["O", 0.4996, 0.0016, 0.961], ["O", 0.7031, 0.1579, 0.7431], ["O", 0.3602, 0.7775, 0.6935], ["Pr", 0.1993, 0.3836, 0.7751], ["O", 0.1617, 0.3108, 0.9572], ["O", 0.2345, 0.8137, 0.8493], ["O", 0.1186, 0.3036, 0.8201], ["O", 0.9709, 0.4907, 0.6376], ["Mg", 0.507, 0.1735, 0.9493], ["O", 0.5256, 0.5059, 0.9575], ["O", 0.6355, 0.4414, 0.7472], ["O", 0.1214, 0.6232, 0.7417], ["O", 0.2617, 0.6379, 0.9035], ["O", 0.3134, 0.1576, 0.6381], ["Mg", 0.8568, 0.3303, 0.947], ["Mg", 0.3537, 0.8494, 0.6556], ["O", 0.2352, 0.0865, 0.8548], ["Mg", 0.6582, 0.0278, 0.8335], ["O", 0.437, 0.4593, 0.7872], ["O", 0.6585, 0.7446, 0.7947], ["Mg", 0.977, 0.1731, 0.9373], ["Mg", 0.0303, 0.6721, 0.6516], ["Pr", 0.13, 0.8111, 0.7157], ["O", 0.515, 0.0102, 0.6406], ["O", 0.4704, 0.2601, 0.9173], ["Pr", 0.1782, 0.274, 0.6982], ["Pr", 0.5215, 0.2399, 0.719], ["O", 0.5265, 0.0832, 0.8578], ["Mg", 0.009, 0.3545, 0.6532], ["Mg", 0.4673, 0.3265, 0.6513], ["O", 0.0576, 0.9564, 0.6925], ["Mg", 0.7959, 0.4674, 0.6597], ["O", 0.9662, 0.3593, 0.774], ["Mg", 0.3789, 0.8084, 0.7812], ["Mg", 0.667, 0.1866, 0.6522], ["O", 0.7966, 0.7388, 0.9062], ["Mg", 0.6549, 0.9877, 0.9468], ["Pr", 0.5678, 0.6105, 0.7467], ["O", 0.93, 0.9342, 0.8468], ["O", 0.9226, 0.2959, 0.9111], ["Pr", 0.0743, 0.6222, 0.7959], ["O", 0.9799, 0.985, 0.6377], ["O", 0.5322, 0.9737, 0.7989], ["O", 0.9341, 0.6191, 0.6893], ["O", 0.8489, 0.6519, 0.6379], ["O", 0.0105, 0.009, 0.9604], ["O", 0.5635, 0.8332, 0.8526], ["Mg", 0.8358, 0.0266, 0.6497], ["O", 0.7172, 0.3693, 0.8836], ["O", 0.8257, 0.1535, 0.9622], ["Pr", 0.3404, 0.5042, 0.9329], ["O", 0.8352, 0.1605, 0.8545], ["O", 0.6451, 0.0084, 0.906], ["O", 0.0594, 0.1876, 0.7416], ["O", 0.0027, 0.501, 0.9617], ["O", 0.9902, 0.6224, 0.8989], ["O", 0.8364, 0.1902, 0.6378], ["Pr", 0.6245, 0.9411, 0.7119], ["Pr", 0.7138, 0.5156, 0.9262], ["O", 0.4268, 0.1652, 0.7743], ["O", 0.6899, 0.8417, 0.9591], ["Pr", 0.9094, 0.4159, 0.7237], ["O", 0.3151, 0.6658, 0.9608], ["O", 0.5647, 0.5029, 0.8518], ["O", 0.4138, 0.3337, 0.6908], ["O", 0.323, 0.4915, 0.7263], ["O", 0.8739, 0.6832, 0.9604], ["O", 0.784, 0.9374, 0.7481], ["Pr", 0.0554, 0.4771, 0.8801], ["Mg", 0.1497, 0.0059, 0.6544], ["O", 0.239, 0.8623, 0.7846], ["Pr", 0.9014, 0.8795, 0.7981], ["Pr", 0.4733, 0.6164, 0.827], ["Mg", 0.3056, 0.6589, 0.7277], ["O", 0.6891, 0.3326, 0.9605], ["O", 0.8075, 0.0768, 0.7988], ["Pr", 0.4581, 0.2789, 0.8724], ["Pr", 0.8134, 0.7794, 0.6732], ["Mg", 0.6177, 0.1625, 0.7801], ["O", 0.1748, 0.3478, 0.6427], ["Mg", 0.8741, 0.1531, 0.7599], ["O", 0.2191, 0.9122, 0.9097], ["O", 0.9809, 0.0534, 0.9056], ["O", 0.0445, 0.9077, 0.7538]]}, "structure_after_r2scan": {"lattice_angstrom": [[9.567, 5.524, 0.0], [-9.567, 5.524, 0.0], [0.0, 0.0, 46.782]], "sites_fractional": [["Ga", 0.9933, 0.4992, 0.5983], ["Ga", 0.1685, 0.8364, 0.5996], ["Ga", 0.9949, 0.9991, 0.5991], ["Ga", 0.1724, 0.3343, 0.6031], ["Ga", 0.3294, 0.6653, 0.5989], ["Ga", 0.3267, 0.1622, 0.5993], ["Ga", 0.5014, 0.5032, 0.599], ["Ga", 0.662, 0.8303, 0.6013], ["Ga", 0.5013, 0.0005, 0.6007], ["Ga", 0.6591, 0.3348, 0.5971], ["Ga", 0.8318, 0.6655, 0.5991], ["Ga", 0.8329, 0.1726, 0.5977], ["N", 0.1617, 0.667, 0.586], ["N", 0.3345, 0.9992, 0.5861], ["N", 0.1619, 0.1666, 0.5862], ["N", 0.3321, 0.4997, 0.5863], ["N", 0.4988, 0.8334, 0.5862], ["N", 0.4913, 0.3316, 0.585], ["N", 0.6681, 0.6693, 0.5858], ["N", 0.828, 0.001, 0.5864], ["N", 0.6641, 0.1681, 0.5856], ["N", 0.8283, 0.4988, 0.5845], ["N", 0.0006, 0.8339, 0.5862], ["N", 0.0049, 0.3367, 0.5867], ["Ga", 0.1662, 0.6671, 0.5443], ["Ga", 0.3339, 1.0, 0.5444], ["Ga", 0.1661, 0.1675, 0.5447], ["Ga", 0.3326, 0.4992, 0.5447], ["Ga", 0.5005, 0.8337, 0.5447], ["Ga", 0.4982, 0.3331, 0.5439], ["Ga", 0.6669, 0.6674, 0.5443], ["Ga", 0.8322, 0.9994, 0.5445], ["Ga", 0.6658, 0.1662, 0.544], ["Ga", 0.8328, 0.5002, 0.5435], ["Ga", 0.0003, 0.8334, 0.5444], ["Ga", 0.0021, 0.334, 0.5446], ["N", 0.0, 0.5, 0.5306], ["N", 0.1667, 0.8333, 0.5306], ["N", 0.0, 0.0, 0.5306], ["N", 0.1667, 0.3333, 0.5306], ["N", 0.3333, 0.6667, 0.5306], ["N", 0.3333, 0.1667, 0.5306], ["N", 0.5, 0.5, 0.5306], ["N", 0.6667, 0.8333, 0.5306], ["N", 0.5, 0.0, 0.5306], ["N", 0.6667, 0.3333, 0.5306], ["N", 0.8333, 0.6667, 0.5306], ["N", 0.8333, 0.1667, 0.5306], ["Ga", 0.0, 0.5, 0.4887], ["Ga", 0.1667, 0.8333, 0.4887], ["Ga", 0.0, 0.0, 0.4887], ["Ga", 0.1667, 0.3333, 0.4887], ["Ga", 0.3333, 0.6667, 0.4887], ["Ga", 0.3333, 0.1667, 0.4887], ["Ga", 0.5, 0.5, 0.4887], ["Ga", 0.6667, 0.8333, 0.4887], ["Ga", 0.5, 0.0, 0.4887], ["Ga", 0.6667, 0.3333, 0.4887], ["Ga", 0.8333, 0.6667, 0.4887], ["Ga", 0.8333, 0.1667, 0.4887], ["N", 0.1667, 0.6667, 0.475], ["N", 0.3333, 1.0, 0.475], ["N", 0.1667, 0.1667, 0.475], ["N", 0.3333, 0.5, 0.475], ["N", 0.5, 0.8333, 0.475], ["N", 0.5, 0.3333, 0.475], ["N", 0.6667, 0.6667, 0.475], ["N", 0.8333, 1.0, 0.475], ["N", 0.6667, 0.1667, 0.475], ["N", 0.8333, 0.5, 0.475], ["N", 0.0, 0.8333, 0.475], ["N", 1.0, 0.3333, 0.475], ["Ga", 0.1667, 0.6667, 0.4332], ["Ga", 0.3333, 1.0, 0.4332], ["Ga", 0.1667, 0.1667, 0.4332], ["Ga", 0.3333, 0.5, 0.4332], ["Ga", 0.5, 0.8333, 0.4332], ["Ga", 0.5, 0.3333, 0.4332], ["Ga", 0.6667, 0.6667, 0.4332], ["Ga", 0.8333, 1.0, 0.4332], ["Ga", 0.6667, 0.1667, 0.4332], ["Ga", 0.8333, 0.5, 0.4332], ["Ga", 0.0, 0.8333, 0.4332], ["Ga", 1.0, 0.3333, 0.4332], ["N", 0.0, 0.5, 0.4195], ["N", 0.1667, 0.8333, 0.4195], ["N", 0.0, 0.0, 0.4195], ["N", 0.1667, 0.3333, 0.4195], ["N", 0.3333, 0.6667, 0.4195], ["N", 0.3333, 0.1667, 0.4195], ["N", 0.5, 0.5, 0.4195], ["N", 0.6667, 0.8333, 0.4195], ["N", 0.5, 0.0, 0.4195], ["N", 0.6667, 0.3333, 0.4195], ["N", 0.8333, 0.6667, 0.4195], ["N", 0.8333, 0.1667, 0.4195], ["Ga", 0.0, 0.5, 0.3777], ["Ga", 0.1667, 0.8333, 0.3777], ["Ga", 0.0, 0.0, 0.3777], ["Ga", 0.1667, 0.3333, 0.3777], ["Ga", 0.3333, 0.6667, 0.3777], ["Ga", 0.3333, 0.1667, 0.3777], ["Ga", 0.5, 0.5, 0.3777], ["Ga", 0.6667, 0.8333, 0.3777], ["Ga", 0.5, 0.0, 0.3777], ["Ga", 0.6667, 0.3333, 0.3777], ["Ga", 0.8333, 0.6667, 0.3777], ["Ga", 0.8333, 0.1667, 0.3777], ["N", 0.1667, 0.6667, 0.364], ["N", 0.3333, 1.0, 0.364], ["N", 0.1667, 0.1667, 0.364], ["N", 0.3333, 0.5, 0.364], ["N", 0.5, 0.8333, 0.364], ["N", 0.5, 0.3333, 0.364], ["N", 0.6667, 0.6667, 0.364], ["N", 0.8333, 1.0, 0.364], ["N", 0.6667, 0.1667, 0.364], ["N", 0.8333, 0.5, 0.364], ["N", 0.0, 0.8333, 0.364], ["N", 1.0, 0.3333, 0.364], ["H", 0.3333, 1.0, 0.3422], ["H", 0.1667, 0.1667, 0.3422], ["H", 0.3333, 0.5, 0.3422], ["H", 0.5, 0.8333, 0.3422], ["H", 0.6667, 0.6667, 0.3422], ["H", 0.6667, 0.1667, 0.3422], ["H", 0.8333, 0.5, 0.3422], ["H", 0.0, 0.8333, 0.3422], ["H", 1.0, 0.3333, 0.3422], ["Ga", 0.0001, 0.4962, 0.0009], ["Ga", 0.1696, 0.8373, 0.0105], ["Ga", 0.0042, 0.0047, 0.999], ["Ga", 0.1663, 0.3292, 0.9974], ["Ga", 0.3374, 0.668, 0.9989], ["Ga", 0.3336, 0.1666, 0.003], ["Ga", 0.5064, 0.5011, 0.9961], ["Ga", 0.6714, 0.8312, 0.9982], ["Ga", 0.5004, 0.9986, 0.0004], ["Ga", 0.6721, 0.3349, 0.0001], ["Ga", 0.8385, 0.6662, 0.9984], ["Ga", 0.8326, 0.1613, 0.0013], ["N", 0.1678, 0.6668, 0.014], ["N", 0.3382, 0.0006, 0.0163], ["N", 0.1673, 0.1682, 0.0144], ["N", 0.3355, 0.4978, 0.0115], ["N", 0.5039, 0.8324, 0.0132], ["N", 0.5049, 0.3362, 0.0131], ["N", 0.6708, 0.6652, 0.0125], ["N", 0.8355, 0.9972, 0.0142], ["N", 0.6678, 0.1667, 0.0143], ["N", 0.8361, 0.5012, 0.0141], ["N", 0.001, 0.8359, 0.0141], ["N", 0.0023, 0.3305, 0.0135], ["Ga", 0.1671, 0.664, 0.0564], ["Ga", 0.3368, 0.0025, 0.0575], ["Ga", 0.1657, 0.1673, 0.0555], ["Ga", 0.3339, 0.4986, 0.0539], ["Ga", 0.5013, 0.8332, 0.0548], ["Ga", 0.5019, 0.3357, 0.0549], ["Ga", 0.6664, 0.6662, 0.0543], ["Ga", 0.833, 0.9991, 0.0553], ["Ga", 0.6671, 0.1672, 0.0555], ["Ga", 0.8331, 0.5003, 0.0554], ["Ga", 0.9966, 0.8337, 0.0562], ["Ga", 0.0008, 0.3321, 0.0552], ["N", 0.0, 0.5, 0.0692], ["N", 0.1667, 0.8333, 0.0692], ["N", 0.0, 0.0, 0.0692], ["N", 0.1667, 0.3333, 0.0692], ["N", 0.3333, 0.6667, 0.0692], ["N", 0.3333, 0.1667, 0.0692], ["N", 0.5, 0.5, 0.0692], ["N", 0.6667, 0.8333, 0.0692], ["N", 0.5, 0.0, 0.0692], ["N", 0.6667, 0.3333, 0.0692], ["N", 0.8333, 0.6667, 0.0692], ["N", 0.8333, 0.1667, 0.0692], ["Ga", 0.0, 0.5, 0.111], ["Ga", 0.1667, 0.8333, 0.111], ["Ga", 0.0, 0.0, 0.111], ["Ga", 0.1667, 0.3333, 0.111], ["Ga", 0.3333, 0.6667, 0.111], ["Ga", 0.3333, 0.1667, 0.111], ["Ga", 0.5, 0.5, 0.111], ["Ga", 0.6667, 0.8333, 0.111], ["Ga", 0.5, 0.0, 0.111], ["Ga", 0.6667, 0.3333, 0.111], ["Ga", 0.8333, 0.6667, 0.111], ["Ga", 0.8333, 0.1667, 0.111], ["N", 0.1667, 0.6667, 0.1247], ["N", 0.3333, 1.0, 0.1247], ["N", 0.1667, 0.1667, 0.1247], ["N", 0.3333, 0.5, 0.1247], ["N", 0.5, 0.8333, 0.1247], ["N", 0.5, 0.3333, 0.1247], ["N", 0.6667, 0.6667, 0.1247], ["N", 0.8333, 1.0, 0.1247], ["N", 0.6667, 0.1667, 0.1247], ["N", 0.8333, 0.5, 0.1247], ["N", 0.0, 0.8333, 0.1247], ["N", 1.0, 0.3333, 0.1247], ["Ga", 0.1667, 0.6667, 0.1665], ["Ga", 0.3333, 1.0, 0.1665], ["Ga", 0.1667, 0.1667, 0.1665], ["Ga", 0.3333, 0.5, 0.1665], ["Ga", 0.5, 0.8333, 0.1665], ["Ga", 0.5, 0.3333, 0.1665], ["Ga", 0.6667, 0.6667, 0.1665], ["Ga", 0.8333, 1.0, 0.1665], ["Ga", 0.6667, 0.1667, 0.1665], ["Ga", 0.8333, 0.5, 0.1665], ["Ga", 0.0, 0.8333, 0.1665], ["Ga", 1.0, 0.3333, 0.1665], ["N", 0.0, 0.5, 0.1802], ["N", 0.1667, 0.8333, 0.1802], ["N", 0.0, 0.0, 0.1802], ["N", 0.1667, 0.3333, 0.1802], ["N", 0.3333, 0.6667, 0.1802], ["N", 0.3333, 0.1667, 0.1802], ["N", 0.5, 0.5, 0.1802], ["N", 0.6667, 0.8333, 0.1802], ["N", 0.5, 0.0, 0.1802], ["N", 0.6667, 0.3333, 0.1802], ["N", 0.8333, 0.6667, 0.1802], ["N", 0.8333, 0.1667, 0.1802], ["Ga", 0.0, 0.5, 0.2221], ["Ga", 0.1667, 0.8333, 0.2221], ["Ga", 0.0, 0.0, 0.2221], ["Ga", 0.1667, 0.3333, 0.2221], ["Ga", 0.3333, 0.6667, 0.2221], ["Ga", 0.3333, 0.1667, 0.2221], ["Ga", 0.5, 0.5, 0.2221], ["Ga", 0.6667, 0.8333, 0.2221], ["Ga", 0.5, 0.0, 0.2221], ["Ga", 0.6667, 0.3333, 0.2221], ["Ga", 0.8333, 0.6667, 0.2221], ["Ga", 0.8333, 0.1667, 0.2221], ["N", 0.1667, 0.6667, 0.2357], ["N", 0.3333, 1.0, 0.2357], ["N", 0.1667, 0.1667, 0.2357], ["N", 0.3333, 0.5, 0.2357], ["N", 0.5, 0.8333, 0.2357], ["N", 0.5, 0.3333, 0.2357], ["N", 0.6667, 0.6667, 0.2357], ["N", 0.8333, 1.0, 0.2357], ["N", 0.6667, 0.1667, 0.2357], ["N", 0.8333, 0.5, 0.2357], ["N", 0.0, 0.8333, 0.2357], ["N", 1.0, 0.3333, 0.2357], ["H", 0.3333, 1.0, 0.2576], ["H", 0.1667, 0.1667, 0.2576], ["H", 0.3333, 0.5, 0.2576], ["H", 0.5, 0.8333, 0.2576], ["H", 0.6667, 0.6667, 0.2576], ["H", 0.6667, 0.1667, 0.2576], ["H", 0.8333, 0.5, 0.2576], ["H", 0.0, 0.8333, 0.2576], ["H", 1.0, 0.3333, 0.2576], ["Pr", 0.1334, 0.7064, 0.9416], ["Mg", 0.8506, 0.8404, 0.9423], ["Pr", 0.2089, 0.1236, 0.9268], ["O", 0.3226, 0.6734, 0.6375], ["Pr", 0.0334, 0.8333, 0.8772], ["O", 0.3275, 0.1335, 0.9658], ["Pr", 0.3112, 0.984, 0.8229], ["Mg", 0.5128, 0.3444, 0.7859], ["O", 0.6754, 0.8341, 0.6407], ["O", 0.8235, 0.9999, 0.6915], ["O", 0.4612, 0.7739, 0.7506], ["O", 0.1779, 0.8442, 0.6415], ["Mg", 0.2355, 0.0111, 0.7607], ["O", 0.3098, 0.0117, 0.7226], ["Pr", 0.7435, 0.8955, 0.8802], ["O", 0.6071, 0.7021, 0.7015], ["O", 0.9486, 0.4446, 0.8344], ["Mg", 0.6219, 0.8975, 0.7794], ["Pr", 0.0664, 0.1681, 0.8603], ["O", 0.5109, 0.5041, 0.638], ["O", 0.893, 0.6733, 0.8101], ["O", 0.2384, 0.3214, 0.8939], ["Mg", 0.8924, 0.2551, 0.8177], ["Pr", 0.7513, 0.4825, 0.8388], ["O", 0.2587, 0.599, 0.7985], ["O", 0.0367, 0.3756, 0.6928], ["Pr", 0.39, 0.8674, 0.8867], ["Mg", 0.9371, 0.9899, 0.7269], ["O", 0.6357, 0.3284, 0.6361], ["O", 0.6331, 0.3021, 0.8099], ["O", 0.7065, 0.3003, 0.688], ["Mg", 0.7322, 0.1903, 0.8864], ["Pr", 0.4126, 0.584, 0.6694], ["O", 0.4981, 0.0067, 0.9615], ["O", 0.6705, 0.1441, 0.7421], ["O", 0.3701, 0.7742, 0.6928], ["Pr", 0.1762, 0.3716, 0.7745], ["O", 0.1566, 0.3077, 0.9573], ["O", 0.1936, 0.791, 0.8527], ["O", 0.0704, 0.2489, 0.8149], ["O", 0.9671, 0.4903, 0.6379], ["Mg", 0.501, 0.1751, 0.9483], ["O", 0.5165, 0.5066, 0.9565], ["O", 0.6128, 0.4265, 0.7492], ["O", 0.1101, 0.6127, 0.7409], ["O", 0.2438, 0.6334, 0.9044], ["O", 0.3091, 0.1512, 0.6382], ["Mg", 0.8504, 0.3272, 0.9463], ["Mg", 0.3522, 0.843, 0.6555], ["O", 0.2207, 0.0804, 0.8572], ["Mg", 0.6212, 0.0142, 0.834], ["O", 0.4095, 0.4445, 0.7868], ["O", 0.6372, 0.7369, 0.7944], ["Mg", 0.9701, 0.1664, 0.9367], ["Mg", 0.0251, 0.67, 0.6533], ["Pr", 0.1023, 0.8055, 0.7203], ["O", 0.5124, 0.0067, 0.6405], ["O", 0.4635, 0.2643, 0.9166], ["Pr", 0.1681, 0.2682, 0.6983], ["Pr", 0.5121, 0.2314, 0.7203], ["O", 0.4959, 0.0694, 0.8568], ["Mg", 0.0087, 0.3547, 0.6524], ["Mg", 0.4622, 0.3199, 0.6521], ["O", 0.0387, 0.9437, 0.6925], ["Mg", 0.7866, 0.4657, 0.6597], ["O", 0.9438, 0.3571, 0.7721], ["Mg", 0.3422, 0.7844, 0.7797], ["Mg", 0.6626, 0.1834, 0.6528], ["O", 0.7818, 0.7349, 0.9043], ["Mg", 0.6468, 0.9848, 0.9465], ["Pr", 0.5432, 0.5932, 0.7471], ["O", 0.9153, 0.9198, 0.8457], ["O", 0.9148, 0.2883, 0.9102], ["Pr", 0.0416, 0.5932, 0.7936], ["O", 0.9776, 0.9865, 0.6383], ["O", 0.4856, 0.9411, 0.8007], ["O", 0.9228, 0.6151, 0.6906], ["O", 0.8466, 0.6515, 0.6382], ["O", 0.0059, 0.01, 0.96], ["O", 0.534, 0.8167, 0.854], ["Mg", 0.8302, 0.0244, 0.6506], ["O", 0.7137, 0.3641, 0.8833], ["O", 0.8206, 0.1517, 0.9618], ["Pr", 0.3254, 0.4974, 0.932], ["O", 0.8101, 0.1297, 0.855], ["O", 0.6287, 0.001, 0.9058], ["O", 0.0407, 0.1872, 0.7407], ["O", 0.9971, 0.4929, 0.9621], ["O", 0.9664, 0.6189, 0.9034], ["O", 0.8334, 0.189, 0.638], ["Pr", 0.608, 0.9266, 0.7129], ["Pr", 0.7057, 0.5129, 0.9249], ["O", 0.4018, 0.1479, 0.7782], ["O", 0.6878, 0.8435, 0.9591], ["Pr", 0.8993, 0.4098, 0.7222], ["O", 0.3114, 0.666, 0.9607], ["O", 0.5409, 0.4837, 0.8497], ["O", 0.4057, 0.3285, 0.6912], ["O", 0.3103, 0.4835, 0.7246], ["O", 0.8701, 0.6843, 0.9596], ["O", 0.769, 0.9386, 0.7508], ["Pr", 0.033, 0.4829, 0.8811], ["Mg", 0.1452, 0.9998, 0.6553], ["O", 0.2012, 0.8401, 0.7822], ["Pr", 0.8807, 0.8622, 0.7968], ["Pr", 0.4558, 0.6081, 0.8255], ["Mg", 0.2904, 0.6495, 0.7255], ["O", 0.6844, 0.3339, 0.9598], ["O", 0.7481, 0.0884, 0.7974], ["Pr", 0.4526, 0.2625, 0.8701], ["Pr", 0.8074, 0.7777, 0.6731], ["Mg", 0.5987, 0.1441, 0.783], ["O", 0.1745, 0.3449, 0.6433], ["Mg", 0.8469, 0.1487, 0.7601], ["O", 0.2099, 0.9139, 0.9123], ["O", 0.9701, 0.0355, 0.9051], ["O", 0.0247, 0.9111, 0.7541]]}, "definitions": "The barrier for holes is the channel's valence edge less the insulator's, and that for electrons is the insulator's conduction edge less the channel's. By our own rule, the glass's valence edge passes over one filled level for every 20 anions, which in oxides usually puts it 0.2 to 0.7 eV under the highest, and with nitrogen can put it further. Its conduction edge passes over up to as many empty levels that are spread over fewer than ten atoms.", "run_times": ["r²SCAN and HSE06 on the channel's crystal in our DFT code (4 atoms): 11 s on 16 vCPUs (Intel Xeon).", "melt, quench and vibrations of the glass with PET-MAD, 6 runs (108 atoms): 841 to 1,004 s each on 4 vCPUs (Intel Xeon).", "r²SCAN relaxation of the glass in our DFT code, 6 runs (108 atoms): 137 to 1,464 s each on 16 vCPUs (AMD EPYC, Intel Xeon).", "levels of the glass in our DFT code, once with HSE06 and twice with dielectric-dependent PBE0, 6 runs (108 atoms): 282 to 1,010 s each on 16 vCPUs (AMD EPYC, Intel Xeon).", "melt and quench of the insulator on the channel with PET-MAD, 10 runs (285 atoms): 1,352 to 2,229 s each on 16 vCPUs (AMD EPYC).", "r²SCAN relaxation of the stack in our DFT code, 10 runs (375 atoms): 516 to 1,928 s each on 16 vCPUs (AMD EPYC, Intel Xeon)."]}